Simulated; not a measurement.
{"formula": "La7Ir5", "space_group": "C2/m", "property": "plasma frequency and Fermi velocity", "method": {"name": "r²SCAN", "program": "The DFT code and BoltzTraP2 26.3.1", "known_error": "In our tests on 28 metals, its plasma frequencies missed the measured ones by 13% in the median and were mostly too high, most of all in the magnets Fe and FeSn, at 1.7 and 2.6 times the measured."}, "notes": ["BoltzTraP2 interpolated the bands from 4424 irreducible k-points. The sums over the Fermi surface are at 300 K, without spin–orbit coupling. The plasma frequency is Drude's, unscreened. All electrons are taken to have one mean free path λ, which isn't calculated. Correlations that make electrons heavier are left out."], "structure": {"cell": {"a": 13.743, "b": 4.096, "c": 12.378, "beta": 105.55}, "sites": [["La", "2a", 0, 0, 0], ["La", "4i", 0.1545, 0, 0.5497], ["La", "4i", 0.2374, 0, 0.8604], ["La", "4i", 0.4554, 0, 0.7144], ["Ir", "2d", 0, 0.5, 0.5], ["Ir", "4i", 0.1964, 0, 0.3125], ["Ir", "4i", 0.3859, 0, 0.0765]], "relaxed_in": "r²SCAN", "starting_structure": "a calculated one from the Alexandria database"}, "values": {"plasma_frequency_eV": 2.81, "rms_fermi_velocity_1e5_m_per_s": 3.8, "resistivity_times_mean_free_path_1e-16_ohm_m2": 25.7, "lowest_plasma_frequency_eV": 2.61, "highest_plasma_frequency_eV": 3.13, "resistivity_times_mean_free_path_along_best_axis_1e-16_ohm_m2": 21.8, "resistivity_times_mean_free_path_along_worst_axis_1e-16_ohm_m2": 28.7}, "ground_state": {"method": "r²SCAN", "program": "dft", "energy_above_hull_meV_per_atom": 9, "magnetic_order": "none"}, "notes_on_the_results": {"notes": ["The plasma frequency is 3.13 eV normal to the bc plane, 2.65 along c and 2.61 along b, with a root mean square of 2.81. On their own k-mesh, these sums have 0.58 states per eV and atom at the Fermi level.", "The resistivity times λ is 21.8 × 10⁻¹⁶ Ω m² at 11° from the normal to the bc plane, 27.7 at 11° from c and 28.7 along b, with a harmonic mean of 25.7."]}, "run_times": {"this_property": ["r²SCAN single point with band energies, 13 runs (12 atoms, 150 k-points): from 20 s (bands at 64 k-points) to 84 s (bands at 1,106 k-points) on 16 vCPUs, summing to 13 min.", "BoltzTraP2, band interpolation and Boltzmann transport, 4 runs (12 atoms, 6 bands): from 2 s (64 irreducible k-points) to 9 s (1,487 irreducible k-points) on 4 vCPUs (AMD EPYC), summing to 17 s.", "BoltzTraP2, band interpolation and Boltzmann transport (12 atoms, 6 bands, 4,424 irreducible k-points): 44 s on 32 vCPUs (Intel Xeon).", "Together these used 3.8 vCPU-hours."]}}